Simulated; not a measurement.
{"formula": "BaPdRhO6", "space_group": "P312", "property": "phonon spectrum", "method": {"name": "harmonic phonons by finite displacements in r²SCAN", "program": "The DFT code for the forces and phonopy 4.13 for the interpolation, with our own scripts for the force constants and sums", "known_error": "In our tests of r²SCAN on magnetic insulators, mostly with a U, the highest optical frequency at Γ, without any longitudinal shift, was typically 1% from the measured one and at worst 35% (17 crystals), and the entropy, which lacks the spins' part, up to 22% too low (4)."}, "notes": ["The force constants are from frozen waves at 4 distinct wavevectors, on a superlattice that is at least 10 Å across. The softest waves were calculated again with more k-points.", "The sums over the modes are given whether or not the crystal survives to each temperature, and leave out anharmonicity, thermal expansion and the spins' part.", "An instability between the calculated wavevectors could be missed, as could a weak one to a uniform strain.", "The Debye temperature is that of a Debye spectrum with the same mean frequency, and can lie far from the usual one, which rests on the sound waves.", "The remaining notes are on the crystal's structure and ground state.", "r²SCAN can choose the wrong magnetic order, or give one to a crystal that really has none."], "caution": "Some of these results are doubtful; see the notes after them.", "values": {"has_imaginary_modes": false, "highest_frequency_cm-1": 650, "optical_frequencies_at_gamma_cm-1": [90, 90, 92, 204, 222, 222, 229, 300, 300, 315, 316, 316, 493, 493, 510, 519, 519, 531, 531, 565, 570, 584, 584, 650], "frequencies_at_zone_boundary_cm-1": {"L": [32, 69, 76, 99, 102, 125, 189, 202, 224, 224, 252, 275, 278, 335, 344, 478, 494, 504, 533, 534, 555, 564, 568, 571, 601, 604, 625], "M": [48, 52, 83, 99, 104, 116, 191, 204, 228, 229, 250, 269, 283, 334, 341, 479, 494, 503, 526, 544, 547, 563, 566, 568, 582, 624, 635], "A": [56, 56, 74, 74, 91, 125, 204, 215, 215, 233, 304, 304, 309, 316, 316, 491, 491, 511, 530, 530, 531, 531, 566, 572, 572, 623, 633]}, "dispersion_cm-1": {"(ζ, 0, 0)": {"ζ = 0": [0, 0, 0, 90, 90, 92, 204, 222, 222, 229, 300, 300, 315, 316, 316, 493, 493, 510, 519, 519, 531, 531, 565, 570, 584, 584, 650], "ζ = 1/4*": [4, 56, 77, 84, 94, 121, 173, 213, 222, 236, 276, 289, 295, 328, 331, 486, 497, 501, 525, 533, 539, 542, 564, 574, 584, 597, 647], "ζ = 1/2": [48, 52, 83, 99, 104, 116, 191, 204, 228, 229, 250, 269, 283, 334, 341, 479, 494, 503, 526, 544, 547, 563, 566, 568, 582, 624, 635]}, "(ζ, ζ, 0)": {"ζ = 0": [0, 0, 0, 90, 90, 92, 204, 222, 222, 229, 300, 300, 315, 316, 316, 493, 493, 510, 519, 519, 531, 531, 565, 570, 584, 584, 650], "ζ = 1/3*": [59, 70, 94, 99, 104, 135, 183, 190, 198, 239, 255, 278, 293, 315, 348, 474, 489, 520, 527, 528, 544, 549, 566, 579, 616, 619, 625], "ζ = 1/2": [48, 52, 83, 99, 104, 116, 191, 204, 228, 229, 250, 269, 283, 334, 341, 479, 494, 503, 526, 544, 547, 563, 566, 568, 582, 624, 635]}, "(0, 0, ζ)": {"ζ = 0": [0, 0, 0, 90, 90, 92, 204, 222, 222, 229, 300, 300, 315, 316, 316, 493, 493, 510, 519, 519, 531, 531, 565, 570, 584, 584, 650], "ζ = 1/4*": [34, 35, 65, 84, 85, 109, 204, 217, 219, 231, 302, 303, 312, 316, 317, 491, 492, 511, 523, 525, 531, 531, 566, 578, 579, 590, 648], "ζ = 1/2": [56, 56, 74, 74, 91, 125, 204, 215, 215, 233, 304, 304, 309, 316, 316, 491, 491, 511, 530, 530, 531, 531, 566, 572, 572, 623, 633]}}, "density_of_states": {"bin_width_cm-1": 40, "percent_of_modes": [1, 9, 9, 4, 4, 9, 6, 7, 7, 0, 0, 2, 9, 14, 12, 6, 1]}, "mean_frequency_cm-1": 350, "mean_frequency_by_element_cm-1": {"Ba": 87, "Pd": 250, "Rh": 260, "O": 426}, "debye_temperature_of_the_mean_frequency_K": 672, "widest_gap_cm-1": 121, "branch_groups": [{"branches": 15, "range_cm-1": [0, 353], "kinetic_energy_percent": {"O": 47, "Ba": 20, "Pd": 16, "Rh": 16}}, {"branches": 12, "range_cm-1": [474, 650], "kinetic_energy_percent": {"O": 91}}], "zero_point_energy_meV_per_atom": 65.1, "vibrational_free_energy_meV_per_atom": {"50 K": 65, "100 K": 62, "200 K": 52, "298 K": 33, "600 K": -58, "1000 K": -235}, "vibrational_entropy_J_per_K_mol_atoms": {"50 K": 2.4, "100 K": 6.4, "200 K": 14.3, "298 K": 21.2, "600 K": 36.2, "1000 K": 48.3}, "isochoric_heat_capacity_J_per_K_mol_atoms": {"50 K": 3.9, "100 K": 8.2, "200 K": 15.1, "298 K": 19.1, "600 K": 23.2, "1000 K": 24.3}, "isochoric_specific_heat_at_298_K_J_per_g_K": 0.388, "mean_on_site_force_constant_N_per_m": {"Ba": 72, "Pd": 548, "Rh": 579, "O": 198}, "rms_displacement_along_one_axis_at_298_K_Å": null, "rms_displacement_along_one_axis_at_0_K_Å": null, "rms_displacement_by_axis_at_298_K_Å": null}, "structure": {"cell": {"a": 5.203, "c": 5.758}, "sites": [["Ba", "1a", 0, 0, 0], ["Pd", "1d", "1/3", "2/3", 0.5], ["Rh", "1f", "2/3", "1/3", 0.5], ["O", "6l", 0.3794, 0.0074, 0.6867]], "relaxed_in": "r²SCAN", "starting_structure": "a calculated one from the Alexandria database"}, "ground_state": {"method": "r²SCAN", "program": "dft", "energy_above_hull_meV_per_atom": 95, "magnetic_order": "antiferromagnetic"}, "notes_on_the_results": {"notes": ["With so small a gap the electrons are smeared by 0.15 eV, as a metal's are, which can put some of them across it.", "The band gap in r²SCAN is too small for Born charges, so the LO–TO splitting is left out near Γ, and the top of each band of modes may be too low. So may the highest frequency, and any gap between the bands may be too wide or not be real.", "No mode is imaginary at the wavevectors that were calculated. Between them the interpolation dips to 3i cm⁻¹ in a few modes, which is probably its own error.", "The zone's boundary is listed only where a wave doubles the cell. The softest mode there has 43% of its kinetic energy on Ba, 25% on O, 17% on Pd and 16% on Rh, and moves the atoms mostly perpendicular to c. O moves furthest.", "The displacements are unsettled and may be far off, and the sums at 50 to 200 K are less sure than the rest, since they rest on the longest waves, which the interpolation makes too soft.", "The forces are those of its calculated antiferromagnetic order at 0 K.", "The dispersion's lines are in the reciprocal axes of the conventional cell, and run from Γ up to the wave that doubles the primitive cell. A point with * is interpolated, which is least sure for the lowest branches, and can make a real mode imaginary. Here the interpolation may well make the lowest modes too soft. Without the LO–TO splitting, its longitudinal modes may be too low at ζ = 0, and any interpolated point is less sure.", "The remaining notes are on the crystal's structure and ground state.", "Without a U, the gap in r²SCAN of a compound with moments on an open d shell can be several times too narrow.", "The ground state leaves out spin–orbit coupling, which is strong on Rh, and can change or remove the moments, and with them the order and any gap."]}, "run_times": {"this_property": ["r²SCAN single point, 62 runs (spin-polarised): from 32 s (18 atoms, 324 k-points) to 7.8 min (36 atoms, 384 k-points) on 16 vCPUs, summing to 2.7 h.", "phonopy, phonon spectrum and thermal properties from given force constants (9 atoms): 2 s on 4 vCPUs (AMD EPYC).", "phonopy, phonon density of states from given force constants (9 atoms): 1 s on 4 vCPUs (AMD EPYC).", "phonopy, phonon dispersion from given force constants (9 atoms): 1 s on 4 vCPUs (AMD EPYC).", "Together these used 43 vCPU-hours."]}}